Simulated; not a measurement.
{"material": "amorphous SiO₂/largely crystalline HfO₂ with an oxide layer of Sr", "family": "dipole layers between amorphous silica and largely crystalline hafnia", "design": {"dopant": "Sr", "codopant": null, "share": 50}, "added_cations_1e14_per_cm2": {"Sr": 7.26}, "method": "Learned potentials made this structure. NEP89 quenched the two films, and PET-MAD relaxed them, and then, with every mass set to 25 u, melted the middle of the stack at 5000 K, held it at 3200 K for 4.5 ps, cooled it to 1400 K in 9 ps and then to 100 K, and relaxed it. r²SCAN at 500 eV (PAW, Γ point, dipole correction) then relaxed it for up to 12 steps, towards 0.12 eV/Å. Atoms tagged 0 stayed where the potentials put them, and those tagged 2 moved as one body. The undoped stacks' and crystalline oxides' values were calculated beforehand in the DFT code, with the same PAW files. A threshold shift is the vacuum step of a blank, which is the same stack with a layer of HfO₂, less this stack's.", "check_against_measurements": "This method missed its check: for six elements, differences between mean shifts were 0.32 V off, where 0.25 was allowed and predicting no change gives 0.44. That supports a large change's direction, and not its size. The other quantities are unchecked. Measured with Sr alone, in other stacks: the most negative of five caps of unknown dose (Kirsch et al., Applied Physics Letters, 2008), whose shifts were 0.25 to 0.6 V in size (Sivasubramani et al., VLSI Symposium 2007).", "limits": "There is no silicon channel, gate metal or fixed charge, and the layer was put at the interface by hand. The potentials have no explicit long-range electrostatics. PET-MAD's energies favour large dipoles more than r²SCAN's do, so it probably exaggerates differences between layers. The slab's free faces can set its gap. The melt's height is fixed by an assumed volume for each oxide, which the added thickness mostly repeats.", "note": "This is one small glass. Its step scatters from glass to glass by 0.6 to 1.2 V, depending on the layer, so only the mean of many is a prediction. A state's shares are as the DFT code divides it among the atoms, and another division would give other shares.", "zero_of_the_shifts": "The blank only adds HfO₂ to HfO₂, which should shift nothing, yet its vacuum step lies 0.26 ± 0.05 V from that of the stack with no layer, for an unknown cause. So the zero of these shifts is unsure by about that much, and those from the blank were mostly more negative than the measured ones.", "threshold_shift_of_all_cells_V": {"mean": -1.185, "standard_error": 0.085, "cells": 127, "mean_from_the_stack_with_no_layer": -0.909}, "r2SCAN": {"vacuum_step_hafnia_less_silica_eV": -0.342, "slab_gap_eV": 3.927, "highest_filled_state_shares": {"O": 0.95, "Si": 0.0, "Hf": 0.05, "Sr": 0.0}, "lowest_empty_state_shares": {"O": 0.59, "Si": 0.06, "Hf": 0.17, "Sr": 0.17}, "threshold_shift_V": -1.276, "largest_force_left_eV_per_angstrom": 0.111, "dopants": {"Sr": {"effective_coordination_number": 5.38, "oxygen_bond_angstrom": 2.527, "share_of_its_oxygens_on_Si": 0.3, "share_of_its_oxygens_on_Hf": 0.76}}, "Si_O_Si_bridges": 45, "oxygens_on_one_Si": 6, "O_O_bonds": 0}, "structure_from_the_learned_potentials": {"cell_angstrom": [10.5, 10.5, 29.0], "elements": "O O O O Si O Si O O O O O Si O O Si Si Si O Si Si O O O Si O Si O O Si O O O Si O O O O O Si Si O O Si O O O O O Si Si O O O O O O Si Si O Si O O O Si Si O O Si O O Si O O Hf Hf O O O O O O O O O Hf Hf O Hf O Hf Hf Hf Hf O O Hf O Hf O O O O O O O O Hf Hf O Hf Hf Hf O O O Hf O O O O O O Hf O Hf O O O O O O Hf Hf O O O Hf O O O O Hf Hf Sr O O O O Sr Sr Sr Sr Sr O O Sr O O Sr", "tags": "1011000011011110101110010000111011011111000100010111010000001110010100101121121211222112121112222122121112122222112222212112111112122121111222121111111111111111", "positions_angstrom": [[6.703, 9.837, 9.741], [8.443, 6.073, 7.744], [7.06, 5.331, 11.943], [6.99, 1.697, 14.206], [9.724, 2.888, 8.226], [2.887, 0.908, 7.93], [4.263, 3.494, 6.898], [10.034, 6.24, 5.734], [0.814, 9.067, 10.04], [2.392, 9.818, 11.989], [4.219, 4.968, 6.231], [8.923, 6.366, 10.312], [3.522, 1.801, 9.177], [5.303, 6.256, 10.127], [1.3, 6.187, 14.463], [7.697, 0.242, 5.755], [3.423, 3.849, 11.166], [8.454, 5.959, 6.111], [6.999, 1.907, 10.479], [0.332, 6.873, 13.406], [6.169, 4.95, 10.596], [3.634, 6.554, 8.093], [2.22, 6.694, 5.928], [8.589, 0.809, 12.122], [1.938, 1.7, 6.844], [7.77, 4.581, 5.521], [6.352, 8.117, 6.015], [4.83, 7.526, 5.87], [7.28, 4.542, 9.475], [7.319, 0.544, 13.154], [9.103, 3.302, 11.693], [3.028, 2.708, 6.142], [8.916, 8.837, 8.923], [8.702, 5.31, 9.113], [8.655, 2.882, 7.038], [9.352, 1.867, 9.474], [9.915, 8.158, 14.026], [7.65, 7.39, 15.154], [2.757, 2.442, 10.506], [8.583, 2.04, 10.921], [7.491, 9.409, 8.398], [9.236, 10.458, 5.312], [0.541, 7.594, 7.829], [1.869, 8.565, 11.163], [6.641, 9.567, 5.283], [3.904, 3.24, 8.49], [10.012, 4.357, 8.86], [6.006, 0.16, 12.154], [6.643, 8.289, 7.598], [3.724, 6.456, 9.707], [8.41, 6.275, 11.832], [3.134, 7.79, 10.432], [7.672, 0.173, 7.389], [7.61, 9.681, 14.056], [0.144, 10.117, 7.596], [0.609, 8.67, 5.428], [5.844, 3.1, 6.727], [0.024, 8.908, 8.677], [0.727, 7.261, 6.229], [7.322, 1.73, 5.203], [8.271, 8.187, 13.908], [2.934, 5.173, 10.343], [1.165, 7.475, 12.148], [1.306, 0.767, 5.671], [0.179, 10.134, 5.966], [6.082, 0.585, 10.538], [0.671, 2.4, 7.644], [9.676, 5.862, 12.756], [3.73, 6.478, 6.495], [7.495, 7.1, 5.469], [4.661, 0.885, 9.848], [7.357, 3.101, 6.109], [4.51, 7.231, 15.007], [9.611, 2.122, 19.296], [7.441, 7.209, 23.369], [8.902, 4.009, 19.323], [7.364, 5.325, 19.726], [8.588, 1.96, 23.797], [3.143, 0.535, 14.618], [8.915, 3.711, 21.984], [9.471, 5.573, 15.331], [2.933, 4.879, 15.999], [3.338, 5.456, 23.794], [0.941, 3.707, 21.791], [0.902, 8.959, 23.749], [10.348, 2.072, 17.188], [4.597, 0.251, 18.891], [8.59, 8.958, 23.797], [7.892, 5.773, 16.578], [6.189, 3.712, 21.784], [0.681, 4.93, 16.13], [2.616, 10.414, 16.359], [5.397, 7.214, 19.278], [7.441, 3.71, 23.37], [3.344, 8.963, 23.793], [6.148, 8.961, 23.738], [4.78, 8.962, 22.264], [1.292, 3.548, 17.739], [10.032, 8.96, 22.275], [3.343, 1.96, 23.793], [5.036, 1.919, 20.1], [3.66, 3.71, 21.976], [7.882, 7.701, 12.413], [1.202, 6.465, 17.306], [0.677, 0.291, 16.909], [3.664, 7.21, 21.984], [4.67, 9.065, 20.028], [4.78, 1.962, 22.263], [7.444, 0.208, 23.37], [0.899, 1.961, 23.752], [10.032, 1.961, 22.276], [2.194, 3.708, 23.374], [6.711, 2.292, 16.48], [10.006, 5.514, 20.112], [8.913, 7.213, 21.979], [6.143, 5.461, 23.741], [2.194, 7.21, 23.374], [6.19, 7.208, 21.782], [0.942, 7.213, 21.79], [7.048, 3.144, 18.369], [3.663, 0.212, 21.977], [4.76, 5.57, 20.251], [6.226, 0.583, 17.788], [2.198, 0.209, 23.375], [3.092, 1.262, 17.937], [3.232, 3.177, 17.142], [4.773, 2.643, 15.986], [2.092, 8.601, 15.743], [4.14, 9.496, 17.276], [0.896, 5.464, 23.742], [6.196, 6.579, 17.482], [8.586, 5.462, 23.793], [4.777, 5.459, 22.266], [3.093, 6.97, 16.397], [6.148, 1.963, 23.737], [7.091, 8.405, 19.235], [3.661, 7.039, 18.285], [5.703, 3.823, 19.685], [9.684, 8.865, 20.126], [8.916, 0.21, 21.984], [0.942, 0.209, 21.794], [6.191, 0.209, 21.784], [8.654, 7.257, 19.72], [10.028, 5.463, 22.269], [2.052, 5.663, 19.583], [5.084, 3.832, 11.031], [3.086, 3.754, 12.712], [4.074, 4.011, 18.581], [8.594, 1.595, 16.451], [4.781, 4.67, 14.386], [8.863, 3.516, 14.043], [4.099, 9.098, 13.46], [10.386, 8.417, 16.574], [8.002, 0.174, 19.669], [8.956, 7.026, 17.8], [0.427, 2.941, 15.356], [6.267, 8.824, 16.497], [9.344, 4.3, 17.453], [7.009, 4.167, 15.662], [1.876, 1.606, 12.94]]}, "structure_after_r2SCAN": {"cell_angstrom": [10.5, 10.5, 29.0], "elements": "O O O O Si O Si O O O O O Si O O Si Si Si O Si Si O O O Si O Si O O Si O O O Si O O O O O Si Si O O Si O O O O O Si Si O O O O O O Si Si O Si O O O Si Si O O Si O O Si O O Hf Hf O O O O O O O O O Hf Hf O Hf O Hf Hf Hf Hf O O Hf O Hf O O O O O O O O Hf Hf O Hf Hf Hf O O O Hf O O O O O O Hf O Hf O O O O O O Hf Hf O O O Hf O O O O Hf Hf Sr O O O O Sr Sr Sr Sr Sr O O Sr O O Sr", "tags": "1011000011011110101110010000111011011111000100010111010000001110010100101121121211222112121112222122121112122222112222212112111112122121111222121111111111111111", "positions_angstrom": [[6.688, 9.838, 9.731], [8.443, 6.073, 7.744], [7.062, 5.49, 11.911], [7.175, 1.871, 14.13], [9.724, 2.888, 8.226], [2.887, 0.908, 7.93], [4.263, 3.494, 6.898], [10.034, 6.24, 5.734], [0.868, 9.158, 9.99], [2.416, 9.837, 12.007], [4.219, 4.968, 6.231], [8.937, 6.418, 10.234], [3.515, 1.804, 9.183], [5.306, 6.306, 10.097], [1.489, 6.335, 14.296], [7.697, 0.242, 5.755], [3.41, 3.881, 11.158], [8.454, 5.959, 6.111], [6.989, 1.938, 10.356], [0.389, 6.927, 13.307], [6.172, 5.021, 10.591], [3.634, 6.554, 8.093], [2.22, 6.694, 5.928], [8.671, 0.971, 12.032], [1.938, 1.7, 6.844], [7.77, 4.581, 5.521], [6.352, 8.117, 6.015], [4.83, 7.526, 5.87], [7.254, 4.575, 9.46], [7.436, 0.696, 13.089], [8.955, 3.501, 11.497], [3.028, 2.708, 6.142], [8.916, 8.845, 8.923], [8.698, 5.303, 9.108], [8.655, 2.882, 7.038], [9.372, 1.861, 9.444], [10.05, 8.289, 13.879], [7.742, 7.53, 14.948], [2.758, 2.472, 10.489], [8.551, 2.146, 10.829], [7.491, 9.409, 8.398], [9.236, 10.458, 5.312], [0.541, 7.594, 7.829], [1.902, 8.622, 11.123], [6.641, 9.567, 5.283], [3.904, 3.24, 8.49], [10.012, 4.357, 8.86], [6.105, 0.267, 12.143], [6.643, 8.289, 7.598], [3.725, 6.495, 9.703], [8.439, 6.39, 11.751], [3.172, 7.855, 10.389], [7.672, 0.173, 7.389], [7.825, 9.856, 13.966], [0.144, 10.117, 7.596], [0.609, 8.67, 5.428], [5.844, 3.1, 6.727], [0.024, 8.908, 8.677], [0.727, 7.261, 6.229], [7.322, 1.73, 5.203], [8.408, 8.341, 13.754], [2.943, 5.207, 10.33], [1.147, 7.485, 11.986], [1.306, 0.767, 5.671], [0.179, 10.134, 5.966], [6.097, 0.613, 10.51], [0.671, 2.4, 7.644], [9.708, 5.943, 12.65], [3.73, 6.478, 6.495], [7.495, 7.1, 5.469], [4.649, 0.889, 9.866], [7.357, 3.101, 6.109], [4.638, 7.011, 14.576], [9.949, 2.416, 19.133], [7.793, 7.588, 23.088], [9.237, 4.313, 19.119], [7.706, 5.666, 19.437], [8.941, 2.338, 23.516], [3.457, 0.689, 14.521], [9.267, 4.089, 21.703], [9.701, 5.812, 15.125], [3.122, 4.869, 15.72], [3.691, 5.834, 23.514], [1.293, 4.085, 21.51], [1.254, 9.337, 23.469], [10.64, 2.144, 17.011], [4.92, 0.576, 18.774], [8.942, 9.336, 23.516], [8.107, 6.018, 16.385], [6.542, 4.09, 21.503], [0.884, 5.018, 15.922], [3.048, 10.52, 16.252], [5.573, 7.594, 18.94], [7.793, 4.088, 23.09], [3.697, 9.342, 23.512], [6.501, 9.339, 23.457], [5.133, 9.34, 21.983], [1.543, 3.624, 17.491], [10.385, 9.338, 21.994], [3.696, 2.338, 23.512], [5.345, 2.315, 19.853], [4.012, 4.088, 21.695], [8.005, 7.871, 12.259], [1.492, 6.543, 17.061], [1.054, 0.412, 16.681], [4.017, 7.589, 21.703], [4.902, 9.376, 19.822], [5.132, 2.34, 21.982], [7.796, 0.587, 23.089], [1.252, 2.34, 23.471], [10.384, 2.339, 21.995], [2.546, 4.087, 23.093], [7.011, 2.505, 16.371], [10.315, 5.885, 19.825], [9.265, 7.591, 21.698], [6.496, 5.839, 23.46], [2.546, 7.588, 23.094], [6.543, 7.587, 21.501], [1.295, 7.591, 21.509], [7.396, 3.473, 18.181], [4.016, 0.591, 21.696], [5.082, 5.955, 19.962], [6.561, 0.949, 17.722], [2.551, 0.588, 23.094], [3.361, 1.424, 17.824], [3.515, 3.328, 17.0], [5.067, 2.743, 15.894], [2.591, 8.714, 15.523], [4.701, 9.779, 17.107], [1.248, 5.842, 23.461], [6.412, 6.884, 17.227], [8.939, 5.841, 23.512], [5.13, 5.838, 21.985], [3.38, 6.939, 16.09], [6.5, 2.341, 23.456], [7.328, 8.763, 18.969], [3.851, 7.327, 17.982], [6.009, 4.207, 19.414], [9.956, 9.204, 19.83], [9.269, 0.588, 21.703], [1.295, 0.587, 21.514], [6.544, 0.587, 21.503], [8.894, 7.598, 19.458], [10.38, 5.841, 21.988], [2.339, 5.941, 19.376], [5.092, 3.916, 11.094], [3.051, 3.763, 12.691], [4.344, 4.347, 18.328], [8.843, 1.604, 16.402], [5.01, 4.606, 14.093], [9.019, 3.702, 13.851], [4.197, 9.065, 13.41], [10.821, 8.529, 16.328], [8.33, 0.534, 19.462], [9.14, 7.426, 17.499], [0.531, 3.031, 15.139], [6.96, 9.258, 16.515], [9.643, 4.583, 17.244], [7.276, 4.361, 15.502], [1.927, 1.634, 13.023]]}, "run_times": ["melt and quench of 2 cells with the learned potential PET-MAD, 64 runs (160 atoms): 2,060 to 5,392 s each on 4 vCPUs (AMD EPYC, Intel Xeon).", "r²SCAN relaxation, 127 runs (160 atoms): 83 to 706 s each on 16 vCPUs (AMD EPYC, Intel Xeon).", "HSE06 single point, 4 runs (160 atoms): 406 to 810 s each on 16 vCPUs (AMD EPYC, Intel Xeon)."]}